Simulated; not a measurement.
{"material": "amorphous Ni₅₇Zn₄₃", "family": "amorphous metals", "design": {"base": "Ni", "second": "Zn", "second_percent": 43, "third": null, "third_percent": 0, "fourth": null, "fourth_percent": 0}, "nominal_atomic_percent": {"Ni": 57.0, "Zn": 43.0}, "method": "One cell of this glass, which learned potentials quenched from the melt and DFT then relaxed. One cell's values scatter about the glass's. So fast a quench leaves more disorder than a real glass has, and the composition may really crystallise or unmix. VASP then calculated the cells in r²SCAN at one k-point, without spin. A cell counts as relaxed if no force is over 0.15 eV/Å. For the moduli, our DFT code relaxed the atoms of this cell further, to a tolerance of 0.01 eV/Å, in r²SCAN at one k-point, at VASP's volume and with spin treated as in VASP. No atom moved by more than 0.06 Å. Our DFT code then relaxed the atoms again under each of six strains, at ±1%. A cell gives no moduli if an atom then moves by over 0.15 Å. One k-point is coarse for a metal, so a finer mesh could move the moduli either way. The moduli are Voigt's averages, an upper bound. Neighbours are counted within the mean of their solid-angle shells, and their means are over the atoms. The mean bond length averages each kind of bond's median. The formation energy is from the elements' crystals and molecules, whose runs had their own cutoff and k-meshes, with no correction.", "check_against_measurements": {"summary": "Against measurements on amorphous metals, this method's mean error, and its root-mean-square error in a change, were: density 3% high and 9% (31 cases); Young's modulus 9% low and 17% (58 cases, and 2 with no value). Over amorphous materials of all sorts, they were 1% high and 2% for 50 bond lengths, and 1% high and 13% for 53 coordination numbers. No formation energy or thermal conductivity was compared. Magnetisations were compared almost only for alloys rich in Fe, Co and Ni. The spins start parallel, so a dilute alloy can keep a moment here and really be no ferromagnet, as Co₄₅Y₅₅ did, with 0.12 T. Moduli for which DFT relaxed the atoms under strain, as here, weren't compared with measurements. In those that were, a learned potential proposed how the atoms shift, which relaxes them less fully, and so gives stiffer values. So this record's method is probably further below measured moduli, on average, than that comparison shows.", "properties": {"density": {"bar": "missed, with an error in a change of 9%, against a bar of 5.5% and 80% for predicting no change", "least_change_taken_as_resolved": "10%"}, "Young's modulus": {"bar": "unchecked", "least_change_taken_as_resolved": "22%"}}}, "atoms_in_the_cell": {"Ni": 57, "Zn": 43}, "density_g_per_cm3": 8.624, "youngs_modulus_gpa": 98.577, "mean_coordination": 12.08, "mean_bond_length_angstrom": 2.542, "formation_energy_ev_per_atom": -0.056, "bulk_modulus_gpa": 154.376, "shear_modulus_gpa": 35.368, "failures": [], "structure_from_the_learned_potential": {"cubic_cell_side_angstrom": 10.64, "positions_angstrom": {"Ni": [[4.279, 8.459, 8.377], [9.407, 5.628, 2.45], [7.752, 1.748, 4.923], [4.539, 6.024, 8.857], [6.452, 10.251, 5.049], [2.339, 2.009, 9.091], [6.658, 7.418, 7.859], [1.039, 10.524, 4.984], [10.375, 10.098, 7.045], [0.636, 9.635, 0.559], [0.367, 1.673, 10.587], [5.582, 3.948, 2.877], [9.157, 10.299, 4.664], [0.876, 6.442, 3.668], [6.485, 3.737, 5.139], [9.444, 0.11, 9.608], [7.706, 2.821, 7.48], [1.284, 10.557, 9.03], [2.272, 4.59, 4.216], [3.894, 7.565, 2.979], [3.85, 0.329, 7.868], [10.583, 4.09, 3.904], [1.016, 2.365, 2.145], [7.888, 7.072, 1.359], [5.531, 1.639, 3.824], [2.551, 0.531, 3.065], [6.924, 0.1, 0.493], [8.832, 4.982, 10.274], [5.612, 6.316, 1.973], [4.151, 3.24, 4.966], [7.581, 5.252, 8.175], [0.867, 3.438, 6.428], [9.676, 1.834, 3.485], [3.391, 2.667, 7.067], [7.279, 4.637, 1.305], [1.659, 1.103, 6.901], [6.074, 9.813, 7.47], [3.35, 5.333, 2.196], [9.322, 6.307, 4.758], [10.076, 1.625, 5.814], [3.213, 9.34, 1.497], [9.566, 3.38, 1.492], [10.322, 8.131, 2.474], [0.28, 6.124, 8.879], [4.282, 7.38, 0.255], [4.337, 9.157, 5.984], [4.013, 3.767, 9.077], [1.843, 8.83, 3.468], [3.135, 5.009, 6.395], [2.594, 3.343, 0.46], [9.161, 0.961, 1.278], [8.297, 9.207, 8.309], [2.488, 5.687, 10.355], [4.825, 0.627, 1.707], [7.2, 5.88, 3.555], [1.067, 4.832, 1.877], [8.581, 7.218, 9.531]], "Zn": [[2.409, 6.84, 7.959], [4.488, 10.038, 10.162], [5.815, 8.788, 1.697], [2.462, 0.821, 0.645], [8.686, 2.471, 10.015], [5.436, 4.266, 7.209], [4.446, 9.859, 3.649], [9.738, 4.226, 8.055], [10.454, 1.807, 8.195], [4.667, 5.56, 4.343], [0.706, 5.772, 6.057], [4.78, 4.551, 0.533], [6.493, 6.202, 10.204], [8.984, 3.892, 5.691], [2.338, 8.46, 9.908], [4.728, 6.835, 6.608], [3.539, 0.79, 5.366], [0.182, 10.535, 2.712], [10.365, 6.733, 0.502], [10.63, 8.336, 5.097], [10.571, 8.551, 8.987], [7.482, 0.255, 2.925], [6.867, 0.925, 8.922], [8.838, 9.184, 0.747], [6.503, 3.613, 9.554], [2.136, 9.333, 7.016], [4.64, 1.86, 10.239], [7.182, 5.946, 5.929], [1.861, 4.335, 8.358], [2.699, 7.252, 5.123], [8.08, 3.634, 3.348], [6.536, 8.694, 9.864], [5.857, 7.863, 4.423], [6.742, 2.284, 1.486], [1.548, 2.245, 4.514], [3.472, 2.774, 2.639], [0.424, 4.091, 10.354], [9.293, 6.926, 7.237], [7.924, 8.592, 6.006], [1.924, 7.258, 1.552], [8.175, 0.457, 6.846], [5.699, 1.627, 6.473], [8.184, 8.239, 3.482]]}}, "structure_relaxed_by_dft": {"cubic_cell_side_angstrom": 10.583, "positions_angstrom": {"Ni": [[4.234, 8.393, 8.297], [9.346, 5.674, 2.417], [7.724, 1.692, 4.848], [4.449, 5.998, 8.779], [6.391, 10.168, 5.081], [2.19, 2.086, 9.056], [6.602, 7.381, 7.782], [0.93, 10.523, 4.913], [10.294, 10.045, 7.045], [0.687, 9.424, 0.587], [0.271, 1.537, 0.167], [5.622, 3.906, 2.886], [9.119, 10.221, 4.544], [0.912, 6.445, 3.592], [6.507, 3.665, 5.138], [9.287, 0.164, 9.585], [7.801, 2.779, 7.435], [1.292, 10.505, 9.045], [2.27, 4.476, 4.037], [3.882, 7.506, 2.938], [3.786, 0.358, 7.874], [10.541, 4.163, 3.818], [1.15, 2.565, 2.199], [7.783, 7.038, 1.287], [5.51, 1.59, 3.83], [2.554, 0.558, 3.083], [6.809, 0.041, 0.448], [8.984, 5.062, 10.344], [5.578, 6.226, 1.927], [4.18, 3.201, 4.941], [7.552, 5.193, 8.152], [0.852, 3.39, 6.455], [9.732, 1.869, 3.564], [3.321, 2.655, 7.028], [7.307, 4.551, 1.247], [1.588, 1.078, 6.892], [6.008, 9.787, 7.477], [3.33, 5.301, 2.113], [9.277, 6.344, 4.706], [9.963, 1.606, 5.884], [3.165, 9.3, 1.493], [9.6, 3.386, 1.529], [10.272, 8.24, 2.624], [0.391, 6.182, 9.03], [4.27, 7.358, 0.224], [4.312, 9.077, 5.977], [3.996, 3.728, 9.029], [1.88, 8.833, 3.484], [3.08, 4.958, 6.231], [2.669, 3.335, 0.482], [8.901, 1.042, 1.368], [8.19, 9.15, 8.3], [2.528, 5.624, 10.298], [4.787, 0.586, 1.67], [7.164, 5.839, 3.509], [0.994, 4.966, 1.694], [8.512, 7.144, 9.448]], "Zn": [[2.368, 6.841, 7.715], [4.403, 9.904, 10.1], [5.754, 8.71, 1.715], [2.449, 0.838, 0.642], [8.633, 2.58, 10.021], [5.364, 4.26, 7.128], [4.424, 9.792, 3.642], [9.749, 4.338, 8.036], [10.382, 1.84, 8.256], [4.622, 5.51, 4.28], [0.704, 5.68, 5.912], [4.84, 4.378, 0.57], [6.422, 6.073, 10.118], [8.994, 3.916, 5.646], [2.271, 8.257, 9.773], [4.719, 6.745, 6.532], [3.512, 0.748, 5.388], [0.249, 0.064, 2.535], [10.259, 6.986, 0.576], [0.056, 8.29, 5.184], [10.452, 8.567, 8.973], [7.282, 0.12, 2.899], [6.893, 0.938, 8.881], [8.773, 9.202, 0.83], [6.414, 3.509, 9.393], [2.097, 9.303, 6.987], [4.6, 1.75, 10.076], [7.169, 5.896, 5.896], [1.907, 4.438, 8.25], [2.69, 7.223, 5.084], [8.064, 3.584, 3.304], [6.461, 8.534, 9.856], [5.818, 7.784, 4.439], [6.63, 2.233, 1.444], [1.565, 2.235, 4.558], [3.583, 2.705, 2.606], [0.516, 3.876, 10.216], [9.34, 6.878, 7.221], [7.958, 8.51, 5.962], [1.934, 7.258, 1.525], [8.096, 0.397, 6.778], [5.662, 1.627, 6.506], [8.072, 8.196, 3.419]]}}, "run_times": ["tight r²SCAN relaxation in our DFT code, 5 runs (100 atoms): 23 to 119 s each on 16 vCPUs (AMD EPYC, Intel Xeon).", "r²SCAN relaxations in our DFT code at a strain of each sign, 22 runs (100 atoms): 36 to 149 s each on 16 vCPUs (AMD EPYC, Intel Xeon)."]}